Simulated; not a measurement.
{"material": "P6₃/mmc WB₂(0001) on Pm-3n Cr₃Si(111)", "family": "joints between two conductors", "design": {"substrate": "Cr3Si", "film": "WB2", "fit": 1}, "method": "One abrupt interface between two stoichiometric slabs in vacuum, at 0 K, with the film strained to the substrate. Indices are on the axes of each space group's standard setting. Each crystal was relaxed beforehand in r²SCAN+rVV10 in VASP. The learned potential PET-MAD ranked its faces and endings, and with D3 chose the arrangement, and but for magnetic metals and some other magnets set the film's thinning and inner displacements and each slab's far face, which DFT holds as they are. r²SCAN+rVV10 in our DFT code (PAW, 480 eV, dipole correction) relaxed up to 6 Å on each side of the interface, and the same atoms of each slab alone, for up to three pairs of endings. The values are those of the pair with the highest work of separation less the cost of its two cuts, which is the potential's less what the bare slabs gain in DFT.", "check_against_measurements": {"summary": "The works were compared with published values for 30 pairs. The 6 pairs of solid elements, whose values rest on estimated surface energies, were 0.27 J/m² off (root mean square), but the 24 of a metal on a carbide, nitride or boride, mostly measured as liquid drops and then raised by 28% (the median by which the solid metals' calculated surface energies exceed their liquids' measured surface tensions), were 1.3 J/m² too high on average, and their differences hardly beat predicting none (1.15 against 1.26 J/m²). The work functions of 41 faces, nearly all of elements, were 0.31 eV off, and 0.11 eV too low on average. Works between other compounds, and the distance, are unchecked. About a fifth of the library was added after this comparison: most of its magnets, ordered alloys and semimetals, every crystal of over 24 atoms, and those with Pr, Nd or a noble gas.", "properties": {"work of separation": {"bar": "missed, with an error in a change of 1.18 J/m², against a bar of 0.45 and 1.44 for predicting no change", "least_change_taken_as_resolved": "1.45 J/m²"}, "contact potential": {"bar": "missed, with an error in a change of 0.41 eV, against a bar of 0.30 and 0.82 for predicting no change", "least_change_taken_as_resolved": "0.45 eV"}}}, "warnings": ["Nothing tests how far the two crystals would react in time, or whether this interface could be grown. Other faces, endings or oxygen contents can give very different values."], "substrate": {"formula": "Cr3Si", "space_group": "Pm-3n", "lattice_lengths_A": [4.466, 4.466, 4.466], "face": "(111)", "cells_in_the_ending": 1, "outer_planes_before_relaxing": "Cr₃, Si at 0.6 Å, Cr₃ at 1.3 Å, Si at 1.9 Å", "on_the_relaxed_bare_face": "each element's outermost atom lies at a depth of 0.0 Å for Cr and 0.5 Å for Si", "bare_work_function_eV": 4.17}, "film": {"formula": "WB2", "space_group": "P6_3/mmc", "lattice_lengths_A": [3.006, 3.006, 13.93], "face": "(0001)", "cells_in_the_ending": 1, "outer_planes_before_relaxing": "W, B at 1.6 Å, B at 2.2 Å", "on_the_relaxed_bare_face": "each element's outermost atom lies at a depth of 0.0 Å for W and 1.5 Å for B", "note": "The lattice lengths are the unstrained crystal's, and the bare levels the strained film's.", "bare_work_function_eV": 4.9}, "fit": "13 cells of WB₂(0001) on 3 of Cr₃Si(111), with [2-750] along [1-21], in 103.6 Å² and 264 atoms; the film is strained by +0.9% and +0.9% in the plane and −0.4% along its normal", "values": {"work_of_separation_J_per_m2": 5.49, "shortest_distance_across_A": 2.32, "contact_potential_eV": 0.73}, "standard_errors": {}, "definitions": {"work_of_separation_J_per_m2": "The energy to part the interface into two relaxed slabs, with the film still strained.", "shortest_distance_across_A": "The shortest distance between an atom of the substrate and one of the film.", "contact_potential_eV": "The film's work function less the substrate's, on the bare faces that join."}, "search": ["the learned potential PET-MAD, with D3's dispersion, relaxed 128 placings of 4 pairs of endings, and has a work of separation of 5.95 J/m² for this one", "Cr₃Si ends, before relaxing and in one cell of its face, in Cr₃, Si at 0.6 Å, Cr₃ at 1.3 Å, Si at 1.9 Å", "WB₂ ends, before relaxing and in one cell of its face, in W, B at 1.6 Å, B at 2.2 Å"], "other_endings": ["in the same DFT with Cr₃Si ending in Si, Cr₃ at 0.6 Å, Si at 1.3 Å, Cr₃ at 1.9 Å, which ranks 0.35 J/m² behind: contact potential +0.26 eV and work of separation 5.14 J/m², with a bare work function of 4.63 eV for Cr₃Si and W–Si nearest across (its joined cell's furthest atom, of Si, moved 0.41 Å)", "in the same DFT with WB₂ ending in B₂, W at 1.6 Å, which ranks 0.96 J/m² behind: contact potential +2.23 eV and work of separation 4.48 J/m², with a bare work function of 6.40 eV for WB₂ and B–Cr nearest across (its joined cell's furthest atom, of Cr, moved 0.40 Å)"], "bonding": "shortest distance across 2.32 Å (W–Cr, the film's atom first); contacts within 1.17 times their covalent radii and 0.7 Å of both atoms' shortest: W–Cr 29.9 per nm² at 2.32–3.06 Å, W–Si 6.8 per nm² at 2.68–2.83 Å", "structure": {"cell_A": [[0.0, 10.939, 0.0], [-9.474, -5.47, 0.0], [0.0, 0.0, 38.4]], "symbols": "Si Cr Cr Cr Si Cr Cr Cr Si Cr Cr Cr Si Cr Cr Cr Si Cr Cr Cr Si Cr Cr Cr Si Cr Cr Cr Si Cr Cr Cr Si Cr Cr Cr Si Cr Cr Cr Si Cr Cr Cr Si Cr Cr Cr Si Cr Cr Cr Si Cr Cr Cr Si Cr Cr Cr Si Cr Cr Cr Si Cr Cr Cr Si Cr Cr Cr Si Cr Cr Cr Si Cr Cr Cr Si Cr Cr Cr Si Cr Cr Cr Si Cr Cr Cr Si Cr Cr Cr Si Cr Cr Cr Si Cr Cr Cr Si Cr Cr Cr B B W B B W B B W B B W B B W B B W B B W B B W B B W B B W B B W B B W B B W B B W B B W B B W B B W B B W B B W B B W B B W B B W B B W B B W B B W B B W B B W B B W B B W B B W B B W B B W B B W B B W B B W B B W B B W B B W B B W B B W B B W B B W B B W B B W B B W B B W B B W B B W B B W B B W B B W B B W", "substrate_atoms": 108, "positions_from_the_learned_potential_A": [[-6.32, -0.0, 6.69], [-2.39, 3.18, 7.46], [-4.71, 1.82, 7.46], [-2.37, 0.48, 7.46], [-6.32, 3.65, 8.06], [-3.87, 4.05, 8.57], [-4.73, 0.1, 8.57], [-7.19, 1.33, 8.57], [-3.16, 1.82, 9.36], [-5.55, 5.01, 9.95], [-7.88, 3.63, 9.95], [-5.52, 2.3, 9.95], [-6.32, 0.0, 10.54], [-3.94, 0.44, 11.22], [-1.56, 1.84, 11.21], [-3.96, 3.2, 11.22], [-6.31, 3.65, 11.88], [-5.55, 1.36, 12.49], [-1.56, -0.01, 12.5], [-8.68, 4.11, 12.51], [-3.16, 1.83, 13.1], [-7.12, 2.26, 13.79], [-4.72, 3.68, 13.76], [-7.11, 5.03, 13.81], [-6.35, -0.03, 14.42], [-2.37, 3.21, 14.99], [-4.79, 1.81, 14.95], [-2.35, 0.45, 14.99], [-6.29, 3.65, 15.62], [-3.96, 4.12, 16.35], [-4.77, -0.03, 16.29], [-7.08, 1.32, 16.37], [-3.26, 1.87, 16.73], [-5.5, 4.98, 17.56], [-7.62, 3.45, 17.54], [-5.41, 2.17, 17.45], [-0.0, -0.0, 6.69], [-5.54, -2.29, 7.46], [-7.87, -3.65, 7.46], [-5.53, 5.95, 7.46], [-0.0, 3.65, 8.06], [-7.03, -1.42, 8.57], [-7.89, 5.57, 8.57], [-0.87, 1.33, 8.57], [-6.31, -3.64, 9.36], [-8.7, -0.46, 9.95], [-1.56, 3.63, 9.95], [-8.68, -3.17, 9.95], [-9.47, -5.47, 10.54], [-7.1, 5.91, 11.22], [-4.72, 7.31, 11.21], [-7.12, -2.27, 11.22], [-9.47, -1.82, 11.88], [-8.68, -4.11, 12.51], [-4.72, 5.48, 12.51], [-2.37, 4.12, 12.5], [-6.31, 7.29, 13.15], [-0.78, 2.25, 13.76], [-7.88, -1.83, 13.8], [-0.81, 5.03, 13.81], [-9.44, 5.44, 14.46], [-5.55, -2.31, 15.12], [-7.84, -3.66, 15.12], [-5.51, 5.97, 15.13], [-0.01, 3.64, 15.63], [-7.08, -1.33, 16.46], [-7.9, 5.48, 16.51], [-0.75, 1.36, 16.29], [-6.27, -3.61, 17.25], [-8.93, -0.52, 17.53], [-1.57, 3.15, 17.5], [-8.66, -3.12, 17.56], [-3.16, 5.47, 6.69], [-8.7, 3.18, 7.46], [-1.56, 7.29, 7.46], [-8.69, 0.48, 7.46], [-3.16, -1.82, 8.06], [-0.71, 9.52, 8.57], [-1.57, 5.57, 8.57], [-4.03, 6.8, 8.57], [-9.47, 1.82, 9.36], [-2.39, -0.46, 9.95], [-4.72, -1.84, 9.95], [-2.36, 7.77, 9.95], [-3.16, 5.47, 10.54], [-0.79, 5.91, 11.22], [-7.88, 1.84, 11.21], [-0.8, 8.67, 11.22], [-3.16, -1.82, 11.88], [-2.37, 6.83, 12.52], [-7.9, -0.0, 12.5], [-5.53, -1.37, 12.5], [-0.01, 7.3, 13.16], [-3.95, 7.73, 13.8], [-1.55, 9.12, 13.81], [-3.97, -0.46, 13.75], [-3.14, 5.51, 14.49], [-8.68, 3.16, 15.15], [-1.54, 7.29, 15.18], [-8.73, 0.47, 15.13], [-3.15, -1.81, 15.61], [-0.79, 9.67, 16.51], [-1.65, 5.39, 16.61], [-3.9, 6.83, 16.51], [-9.44, 1.86, 17.24], [-2.54, -0.15, 17.41], [-4.65, -1.77, 17.55], [-2.28, 8.1, 17.54], [-5.5, 4.45, 31.7], [-4.29, 3.19, 31.71], [-5.98, 2.77, 30.15], [-4.29, 3.19, 28.56], [-5.99, 2.77, 27.91], [-4.29, 3.19, 26.35], [-5.5, 4.45, 24.77], [-5.99, 2.77, 24.77], [-4.28, 3.19, 23.22], [-5.98, 2.79, 21.69], [-4.27, 3.2, 20.98], [-6.04, 2.97, 19.55], [-7.69, 2.35, 31.7], [-6.47, 1.09, 31.71], [-8.17, 0.67, 30.15], [-6.47, 1.09, 28.56], [-8.17, 0.66, 27.91], [-6.47, 1.09, 26.35], [-7.69, 2.35, 24.77], [-8.17, 0.67, 24.77], [-6.46, 1.09, 23.21], [-8.14, 0.69, 21.61], [-6.42, 1.13, 20.99], [-8.01, 0.83, 19.38], [-4.77, 1.51, 31.7], [-3.56, 0.24, 31.71], [-5.26, -0.17, 30.15], [-3.56, 0.25, 28.56], [-5.26, -0.18, 27.91], [-3.56, 0.25, 26.35], [-4.77, 1.51, 24.77], [-5.26, -0.17, 24.77], [-3.56, 0.25, 23.21], [-5.23, -0.17, 21.6], [-3.55, 0.24, 20.97], [-5.19, -0.07, 19.33], [-0.4, 5.71, 31.7], [-8.66, -1.02, 31.71], [-0.88, 4.03, 30.15], [-8.66, -1.02, 28.56], [-0.89, 4.03, 27.91], [-8.66, -1.02, 26.35], [-0.4, 5.72, 24.77], [-0.89, 4.03, 24.77], [-8.63, -1.01, 23.2], [-0.86, 4.02, 21.67], [-8.56, -0.97, 20.98], [-0.75, 4.07, 19.5], [-6.96, -0.6, 31.7], [-5.74, -1.86, 31.71], [-7.44, -2.28, 30.15], [-5.74, -1.86, 28.56], [-7.45, -2.28, 27.91], [-5.74, -1.86, 26.35], [-6.96, -0.6, 24.77], [-7.45, -2.28, 24.77], [-5.73, -1.86, 23.18], [-7.42, -2.26, 21.6], [-5.68, -1.86, 20.94], [-7.3, -2.14, 19.38], [-4.04, -1.44, 31.7], [-2.83, 8.24, 31.71], [-4.53, 7.82, 30.15], [-2.83, 8.24, 28.56], [-4.53, 7.82, 27.91], [-2.83, 8.24, 26.35], [-4.04, -1.44, 24.77], [-4.53, 7.82, 24.77], [-2.83, 8.22, 23.21], [-4.53, 7.78, 21.61], [-2.84, 8.13, 21.0], [-4.49, 7.59, 19.4], [-2.59, 3.61, 31.7], [-1.37, 2.35, 31.71], [-3.07, 1.93, 30.15], [-1.37, 2.35, 28.56], [-3.07, 1.93, 27.91], [-1.37, 2.35, 26.35], [-2.59, 3.61, 24.77], [-3.07, 1.93, 24.77], [-1.37, 2.35, 23.21], [-3.06, 1.93, 21.62], [-1.37, 2.35, 20.97], [-3.07, 1.94, 19.41], [-9.15, -2.7, 31.7], [-7.93, -3.96, 31.71], [-0.15, 1.09, 30.15], [-7.93, -3.96, 28.56], [-0.16, 1.09, 27.91], [-7.93, -3.96, 26.35], [-9.15, -2.7, 24.77], [-0.16, 1.09, 24.77], [-7.94, -3.95, 23.18], [-0.18, 1.1, 21.6], [-7.98, -3.91, 20.95], [-0.33, 1.04, 19.35], [-6.23, -3.54, 31.7], [-5.02, 6.14, 31.71], [-6.71, 5.72, 30.15], [-5.02, 6.14, 28.56], [-6.72, 5.71, 27.91], [-5.02, 6.14, 26.35], [-6.23, -3.54, 24.77], [-6.72, 5.72, 24.77], [-5.03, 6.12, 23.18], [-6.76, 5.73, 21.61], [-5.06, 6.07, 20.95], [-6.94, 5.78, 19.39], [-3.32, 6.56, 31.7], [-2.1, 5.29, 31.71], [-3.8, 4.88, 30.15], [-2.1, 5.29, 28.56], [-3.8, 4.87, 27.91], [-2.1, 5.29, 26.35], [-3.32, 6.56, 24.77], [-3.8, 4.87, 24.77], [-2.1, 5.28, 23.21], [-3.81, 4.85, 21.6], [-2.1, 5.25, 21.01], [-3.72, 4.81, 19.34], [-1.86, 0.67, 31.7], [-0.64, 10.34, 31.71], [-2.34, -1.01, 30.15], [-0.64, 10.34, 28.56], [-2.34, -1.02, 27.91], [-0.64, 10.34, 26.35], [-1.86, 0.67, 24.77], [-2.34, -1.02, 24.77], [-0.65, 10.35, 23.21], [-2.37, -1.03, 21.68], [-0.7, 10.36, 21.01], [-2.41, -1.18, 19.51], [-8.42, 5.29, 31.7], [-7.2, 4.03, 31.71], [-8.9, 3.61, 30.15], [-7.2, 4.03, 28.56], [-8.9, 3.61, 27.91], [-7.2, 4.03, 26.35], [-8.42, 5.29, 24.77], [-8.9, 3.61, 24.77], [-7.22, 4.05, 23.21], [-8.93, 3.61, 21.64], [-7.3, 4.09, 21.0], [-9.1, 3.62, 19.43], [-1.13, 8.66, 31.7], [-9.39, 1.93, 31.71], [-1.61, 6.98, 30.15], [-9.39, 1.93, 28.56], [-1.62, 6.98, 27.91], [-9.39, 1.93, 26.35], [-1.13, 8.66, 24.77], [-1.62, 6.98, 24.77], [-9.38, 1.92, 23.21], [-1.6, 6.95, 21.64], [-9.37, 1.92, 20.97], [-1.53, 6.8, 19.44]], "relaxed_positions_A": [[-6.32, -0.0, 6.69], [-2.39, 3.18, 7.46], [-4.71, 1.82, 7.46], [-2.37, 0.48, 7.46], [-6.32, 3.65, 8.06], [-3.87, 4.05, 8.57], [-4.73, 0.1, 8.57], [-7.19, 1.33, 8.57], [-3.16, 1.82, 9.36], [-5.55, 5.01, 9.95], [-7.88, 3.63, 9.95], [-5.52, 2.3, 9.95], [-6.32, 0.0, 10.54], [-3.94, 0.44, 11.22], [-1.56, 1.84, 11.21], [-3.96, 3.2, 11.22], [-6.31, 3.65, 11.88], [-5.55, 1.36, 12.51], [-1.56, -0.02, 12.51], [-8.68, 4.12, 12.54], [-3.15, 1.82, 13.09], [-7.12, 2.27, 13.82], [-4.72, 3.67, 13.77], [-7.09, 5.03, 13.83], [-6.36, -0.02, 14.47], [-2.36, 3.22, 14.99], [-4.77, 1.82, 14.98], [-2.36, 0.45, 15.0], [-6.29, 3.66, 15.68], [-3.95, 4.12, 16.37], [-4.75, -0.02, 16.33], [-7.09, 1.33, 16.44], [-3.2, 1.86, 16.76], [-5.5, 4.99, 17.63], [-7.66, 3.44, 17.59], [-5.36, 2.18, 17.47], [-0.0, -0.0, 6.69], [-5.54, -2.29, 7.46], [-7.87, -3.65, 7.46], [-5.53, 5.95, 7.46], [-0.0, 3.65, 8.06], [-7.03, -1.42, 8.57], [-7.89, 5.57, 8.57], [-0.87, 1.33, 8.57], [-6.31, -3.64, 9.36], [-8.7, -0.46, 9.95], [-1.56, 3.63, 9.95], [-8.68, -3.17, 9.95], [-9.47, -5.47, 10.54], [-7.1, 5.91, 11.22], [-4.72, 7.31, 11.21], [-7.12, -2.27, 11.22], [-9.47, -1.82, 11.88], [-8.68, -4.11, 12.53], [-4.73, 5.48, 12.53], [-2.37, 4.12, 12.52], [-6.31, 7.29, 13.16], [-0.77, 2.26, 13.77], [-7.89, -1.84, 13.83], [-0.79, 5.03, 13.81], [-9.43, 5.44, 14.51], [-5.56, -2.3, 15.15], [-7.85, -3.67, 15.16], [-5.51, 5.97, 15.16], [0.0, 3.65, 15.67], [-7.1, -1.31, 16.52], [-7.92, 5.45, 16.57], [-0.77, 1.37, 16.34], [-6.28, -3.63, 17.26], [-8.93, -0.52, 17.59], [-1.6, 3.29, 17.5], [-8.67, -3.15, 17.61], [-3.16, 5.47, 6.69], [-8.7, 3.18, 7.46], [-1.56, 7.29, 7.46], [-8.69, 0.48, 7.46], [-3.16, -1.82, 8.06], [-0.71, 9.52, 8.57], [-1.57, 5.57, 8.57], [-4.03, 6.8, 8.57], [-9.47, 1.82, 9.36], [-2.39, -0.46, 9.95], [-4.72, -1.84, 9.95], [-2.36, 7.77, 9.95], [-3.16, 5.47, 10.54], [-0.79, 5.91, 11.22], [-7.88, 1.84, 11.21], [-0.8, 8.67, 11.22], [-3.16, -1.82, 11.88], [-2.38, 6.84, 12.54], [-7.89, -0.01, 12.53], [-5.53, -1.37, 12.52], [0.0, 7.3, 13.15], [-3.96, 7.75, 13.83], [-1.56, 9.11, 13.82], [-3.97, -0.45, 13.76], [-3.14, 5.52, 14.51], [-8.69, 3.16, 15.17], [-1.53, 7.29, 15.17], [-8.73, 0.48, 15.14], [-3.15, -1.82, 15.66], [-0.79, 9.67, 16.56], [-1.64, 5.42, 16.58], [-3.89, 6.82, 16.55], [-9.47, 1.84, 17.27], [-2.58, -0.21, 17.46], [-4.69, -1.79, 17.59], [-2.31, 8.05, 17.6], [-5.51, 4.41, 31.73], [-4.3, 3.15, 31.75], [-6.0, 2.73, 30.18], [-4.3, 3.15, 28.6], [-6.0, 2.73, 27.95], [-4.3, 3.15, 26.39], [-5.51, 4.41, 24.81], [-6.0, 2.73, 24.81], [-4.29, 3.17, 23.24], [-5.99, 2.76, 21.7], [-4.28, 3.16, 21.0], [-6.04, 2.96, 19.56], [-7.7, 2.31, 31.73], [-6.49, 1.05, 31.75], [-8.18, 0.63, 30.18], [-6.49, 1.05, 28.6], [-8.19, 0.62, 27.95], [-6.49, 1.05, 26.39], [-7.7, 2.31, 24.81], [-8.19, 0.63, 24.81], [-6.47, 1.05, 23.24], [-8.15, 0.66, 21.64], [-6.45, 1.12, 21.02], [-8.07, 0.8, 19.44], [-4.79, 1.47, 31.73], [-3.57, 0.2, 31.75], [-5.27, -0.21, 30.18], [-3.57, 0.2, 28.6], [-5.27, -0.22, 27.95], [-3.57, 0.21, 26.39], [-4.79, 1.47, 24.81], [-5.27, -0.22, 24.81], [-3.58, 0.2, 23.23], [-5.26, -0.19, 21.6], [-3.58, 0.2, 20.99], [-5.23, -0.08, 19.34], [-0.41, 5.67, 31.73], [-8.67, -1.06, 31.75], [-0.9, 3.99, 30.18], [-8.67, -1.06, 28.6], [-0.9, 3.99, 27.95], [-8.67, -1.06, 26.39], [-0.41, 5.68, 24.81], [-0.9, 3.99, 24.81], [-8.65, -1.04, 23.22], [-0.87, 3.97, 21.7], [-8.56, -1.01, 21.01], [-0.72, 3.98, 19.54], [-6.97, -0.64, 31.73], [-5.76, -1.9, 31.75], [-7.46, -2.32, 30.18], [-5.76, -1.9, 28.6], [-7.46, -2.32, 27.95], [-5.76, -1.9, 26.39], [-6.97, -0.64, 24.81], [-7.46, -2.32, 24.81], [-5.74, -1.9, 23.2], [-7.41, -2.3, 21.6], [-5.7, -1.9, 20.97], [-7.27, -2.16, 19.38], [-4.06, -1.48, 31.73], [-2.84, 8.2, 31.75], [-4.54, 7.78, 30.18], [-2.84, 8.2, 28.6], [-4.54, 7.78, 27.95], [-2.84, 8.2, 26.39], [-4.06, -1.48, 24.81], [-4.54, 7.78, 24.81], [-2.85, 8.17, 23.23], [-4.55, 7.73, 21.61], [-2.86, 8.07, 21.02], [-4.51, 7.53, 19.4], [-2.6, 3.57, 31.73], [-1.39, 2.31, 31.75], [-3.08, 1.89, 30.18], [-1.38, 2.31, 28.6], [-3.09, 1.89, 27.95], [-1.39, 2.31, 26.39], [-2.6, 3.57, 24.81], [-3.09, 1.89, 24.81], [-1.38, 2.3, 23.23], [-3.08, 1.89, 21.62], [-1.38, 2.3, 20.99], [-3.09, 1.9, 19.43], [-9.16, -2.74, 31.73], [-7.94, -4.0, 31.75], [-0.17, 1.05, 30.18], [-7.94, -4.0, 28.6], [-0.17, 1.04, 27.95], [-7.94, -4.0, 26.39], [-9.16, -2.74, 24.81], [-0.17, 1.05, 24.81], [-7.95, -3.98, 23.2], [-0.2, 1.05, 21.6], [-7.99, -3.95, 20.97], [-0.34, 0.99, 19.35], [-6.24, -3.58, 31.73], [-5.03, 6.09, 31.75], [-6.73, 5.68, 30.18], [-5.03, 6.1, 28.6], [-6.73, 5.67, 27.95], [-5.03, 6.1, 26.39], [-6.24, -3.58, 24.81], [-6.73, 5.68, 24.81], [-5.04, 6.07, 23.2], [-6.78, 5.7, 21.6], [-5.07, 6.03, 20.97], [-7.01, 5.76, 19.39], [-3.33, 6.52, 31.73], [-2.11, 5.25, 31.75], [-3.81, 4.83, 30.18], [-2.11, 5.25, 28.6], [-3.82, 4.83, 27.95], [-2.11, 5.25, 26.39], [-3.33, 6.52, 24.81], [-3.81, 4.83, 24.81], [-2.12, 5.24, 23.24], [-3.8, 4.81, 21.6], [-2.07, 5.2, 21.03], [-3.69, 4.76, 19.33], [-1.87, 0.62, 31.73], [-0.66, 10.3, 31.75], [-2.35, -1.06, 30.18], [-0.66, 10.3, 28.6], [-2.36, -1.06, 27.95], [-0.66, 10.3, 26.39], [-1.87, 0.63, 24.81], [-2.36, -1.06, 24.81], [-0.67, 10.31, 23.25], [-2.39, -1.07, 21.69], [-0.73, 10.29, 21.03], [-2.47, -1.22, 19.54], [-8.43, 5.25, 31.73], [-7.22, 3.99, 31.75], [-8.91, 3.57, 30.18], [-7.21, 3.99, 28.6], [-8.92, 3.57, 27.95], [-7.22, 3.99, 26.39], [-8.43, 5.25, 24.81], [-8.92, 3.57, 24.81], [-7.24, 4.01, 23.23], [-8.96, 3.57, 21.66], [-7.33, 4.06, 21.02], [-9.11, 3.56, 19.48], [-1.14, 8.62, 31.73], [-9.4, 1.89, 31.75], [-1.63, 6.94, 30.18], [-9.4, 1.89, 28.6], [-1.63, 6.93, 27.95], [-9.4, 1.89, 26.39], [-1.14, 8.62, 24.81], [-1.63, 6.94, 24.81], [-9.4, 1.88, 23.25], [-1.61, 6.9, 21.66], [-9.4, 1.88, 21.02], [-1.54, 6.77, 19.49]], "largest_force_eV_per_A": 0.057}, "run_times": ["structure search with the learned potential PET-MAD and D3 (264 atoms): 1,292 s on 16 vCPUs (AMD EPYC).", "r²SCAN+rVV10 relaxation of a slab in our DFT code, 7 runs (108 to 264 atoms): 127 to 909 s each on 16 vCPUs (AMD EPYC, Intel Xeon).", "r²SCAN+rVV10 single point of a slab in our DFT code, 3 runs (264 atoms): 318 to 355 s each on 60 vCPUs (AMD EPYC, Intel Xeon).", "r²SCAN+rVV10 single point of a slab in our DFT code, 4 runs (108 to 156 atoms): 89 to 197 s each on 16 vCPUs (Intel Xeon)."]}